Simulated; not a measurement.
{"formula": "MgF2", "space_group": "P4_2/mnm", "property": "barrier to an ion's migration", "of": {"ion": "Mg", "charge": 2, "mechanism": "vacancy", "path": "the easiest that leads in all three directions"}, "method": {"name": "r²SCAN in a supercell, on paths from nudged elastic bands in the learned potential PET-MAD", "program": "The DFT code, with UPET 0.3.1 and ASE 3.30 for the paths", "known_error": "For doubly charged ions in crystals without moments we have compared only four barriers with measurements, which plain r²SCAN missed by 0.1 to 0.3 eV, three of them too low."}, "notes": ["The barrier is the least energy, above the lowest form of one isolated vacancy, at which the hops that were found join into one network in three directions. The energy to make the vacancy, its binding to other defects, and zero-point motion are left out.", "The supercell has 48 atoms and repeats every 8.9 Å, with the crystal's lattice held. The vacancy is made by removing Mg²⁺, against a uniform background charge, so no polaron goes with it.", "The potential's own values and the size corrections come from structures that the learned potential PET-MAD relaxed and DFT didn't. The potential was trained on r²SCAN, and has no notion of charge.", "Each energy has its own size correction, for the strain between the defect and its periodic copies, which the potential finds in a cell of 288 atoms. By a sum over point charges, the charge's interaction with its copies makes the barrier too high by about 2.4 eV divided by the static permittivity, which wasn't calculated.", "The search follows a limited number of forms and hops, and can miss a lower path.", "Fixed settings of the search for hops, unless a run says otherwise: BFGS relaxes the defect's forms to 0.015 eV/Å or for 150 steps, whichever comes first. A band starts with 5 to 9 images between its ends, and has springs of 1 eV/Å² and the improved tangent. FIRE moves it to 0.3 eV/Å or for 25 steps, and then, with its top image climbing and looser limits for the others, to 0.04 eV/Å or for 80 steps. A band that passes a resting place is split there. A top image that hasn't settled is then moved on its own, by BFGS. A hop is given up if its ends relax to other places, if over 0.12 eV/Å is left on its top image, or if an atom jumps over 2.2 Å between images. In a larger cell BFGS relaxes each form and saddle to 0.01 eV/Å or for 110 steps, with a saddle kept from moving along its band. Any band still running 120 minutes into the search is stopped, and so is any relaxation at 180 minutes.", "Fixed settings of DFT's correction of a hop: it takes up to 10 quasi-Newton steps, which start from the potential's force constants and move no atom over 0.2 Å. They end once the next is predicted to change the energy by under 0.02 eV, or 0.06 after the last that is allowed, and that change is added. A saddle whose first forces reach 0.15 eV/Å (rms) is also tested by a step off it.", "The remaining notes are on the crystal's structure and ground state.", "The gap of a halide in r²SCAN is typically 25 to 35% too narrow, by our tests."], "values": {"barrier_in_all_three_directions_eV": 1.25, "hops_calculated_in_DFT": [{"between": "two Mg sites", "length_Å": 3.05, "direction": "along c", "saddle_above_the_lowest_form_eV": 1.12}, {"between": "two Mg sites", "length_Å": 4.62, "direction": "along a", "saddle_above_the_lowest_form_eV": 1.25}], "neighbours_of_the_moving_ion": {"at_the_limiting_saddle": "4 F at 1.84 to 1.96 Å", "nearest_other_atom_there": "F at 2.76 Å", "nearest_F_there_had_they_not_moved": "1.58 to 2.23 Å", "nearest_F_when_it_is_on_its_lattice_site": "6 at 1.99 Å"}, "size_correction_in_the_barrier_eV": -0.24, "by_the_learned_potential_alone": {"barrier_in_all_three_directions_eV": 1.16, "energies_along_the_limiting_hop_without_size_correction_eV": [0.0, 0.17, 0.97, 1.4, 1.08, 0.84, 1.06, 1.41, 1.01, 0.18, 0.0], "limiting_hop_bows_by_Å": 0.2}}, "structure": {"cell": {"a": 4.622, "c": 3.047}, "sites": [["Mg", "2a", 0, 0, 0], ["F", "4f", 0.3029, 0.3029, 0]], "relaxed_in": "r²SCAN", "starting_structure": "a measured one from the Crystallography Open Database"}, "ground_state": {"method": "r²SCAN", "program": "dft", "energy_above_hull_meV_per_atom": 0, "magnetic_order": "none"}, "notes_on_the_results": {"notes": ["In the potential, and before any correction for the cell's size, the limiting hop has a resting place on the way, 0.57 eV below the saddle.", "On the potential's vacancy and saddle, r²SCAN found forces of 0.24 eV/Å (rms). Relaxing them in r²SCAN moved atoms by up to 0.06 Å. That took 1 step for the vacancy and 1 step for the saddle.", "The easiest path, which crosses the crystal along c, takes 1.12 eV, by a calculation that rests partly on structures which only the potential relaxed.", "In the supercell the potential has 1.20 eV for the saddle that limits its own easiest path, and on the same structures, with no atom moved, a second potential, PET-OMat, has 1.31 eV."]}, "run_times": {"this_property": ["The learned potential PET-MAD, relaxations and nudged elastic bands for a vacancy's hops (47 atoms, at least 3 paths, minima and saddles relaxed again with 287 atoms): 3.4 min on 16 vCPUs (AMD EPYC).", "The learned potential PET-MAD, finite-difference Hessian to precondition DFT's steps, 3 runs (47 atoms): 25 to 29 s each on 4 vCPUs (AMD EPYC), summing to 79 s.", "r²SCAN single point, 8 runs (47 atoms, 1 k-point, charged cell): 6 to 15 s each on 4 vCPUs, summing to 66 s.", "Together these used 64 vCPU-minutes."]}}